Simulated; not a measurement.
{"film": "amorphous In–Ga–Zn oxide (In:Ga:Zn = 10:1:1)", "defect": "one F in place of an O", "series": "F atoms in place of O in amorphous In–Ga–Zn oxide (In:Ga:Zn = 10:1:1), from site to site", "method": "Plane-wave PAW DFT in our DFT code, at the one k-point (¼, ¼, ¼) and at the film's own fixed lattice. r²SCAN found the structures, with the middle of a smooth cutoff at 330 eV in the searches and then at 540 eV. HSE06, DD-PBE0 and HISS are single points at those structures, at 510 eV. DD-PBE0 has 1/ε∞ = 0.25 of exact exchange, by the film's calculated ε∞, and HISS is a double range-separated hybrid. An even number of electrons was relaxed without spin, and then tested for a lower magnetic state in r²SCAN, but not in the hybrids. \"HSE06, relaxed\" is no single point, but has each structure converged again in HSE06. At each charge DFT relaxed starting structures about the site. Where a first round of those gave a form of the wanted sort, with an even number of electrons, a learned potential proposed more. The lowest form of that sort was taken, which needn't be the lowest in the cell. Where hops were searched, it then settled, step by step, into any lower minimum that it reaches with its charge kept, either over less than 0.2 eV or, if that minimum is no hop away, by a way no higher than its lowest hop. The film wasn't annealed about it. At +1 it's the ion F⁻ at the chosen O's site, or within 2.5 Å of it. At −1, r²SCAN searched for a form that traps two further electrons on metals, of which one lies within 4.2 Å of that site or of the ion. Where there is none, or the level (+1/−1) lies over the conduction edge, it's a shallow donor as far as this search shows, and any such trap is at most metastable. Its starts had the ion at or beside its site, so that form and level are for an ion that has had no time to diffuse away. Parting into a neutral vacancy and a distant ion is often lower, and is estimated apart, where both were calculated. That adds the vacancy's formation energy to that of the added ion that is its cell's lowest in r²SCAN, with no interaction or barrier. Charge 0 wasn't searched, since all three traps of one electron that we tested gave it to the band in a larger cell. A formation energy has the Fermi level at the same method's conduction edge, counts F from ½F₂ and O from ½O₂ at rest, and has Kumagai and Oba's correction for a charge's images. A level (q/q′) is the Fermi level at which those charges' lowest forms tie. Unless they say otherwise, levels are counted from the same method's conduction edge in the perfect cell, with its atoms at rest, so a positive one is in the band. The valence edge is that cell's highest filled level, and a level under it means that the holes would rather be in the band. Two charges' forms may lie at different places, and what is calculated from both then includes the energy of that move. The edges are from a 2×2×2 mesh through Γ. Electrons that spread over more than a quarter of the atoms are the band's, and give no value. Atoms' charges and spins, lengths and harmonic wavenumbers are r²SCAN's, the last with all but the defect's own atoms held. A free energy adds the ideal gases, those atoms' modes and an O₂'s spin states, less the chosen O's three modes for each O of the film that those atoms include or replace, and no other change in the film's vibrations or edges. To see whether the glass itself had relaxed, each of r²SCAN's forms was undone and relaxed, which can miss a gain. A form one hop away wasn't, and may include one. It's the end of a hop that was recorded, and others may end lower. In, Ga and Zn count as bonded to O, F or N within 2.65, 2.35 and 2.5 Å, and to Cl within 0.35 more. Two anions are bonded within 2.1 Å, or 2.3 with Cl. A metal's count of O leaves out an added O₂. Its bond to O is broken or made if it passes that length by 0.15 Å on both sides. Coordinates are in Å from the middle of the defect's anions, or from the O that has most of a lone hole, as are a form's distances to the chosen site and to other forms. The film's change leaves out any atom that is added or taken out, with its bonds.", "film's_making": "The film is modelled by 7 cubic, periodic and stoichiometric cells of 177 atoms, with no surface and no hydrogen of their own. A learned potential cooled each from a melt, at 30 K/ps from 1,900 to 700 K, at no pressure. Most compositions were cooled more slowly, but those like this one then tend to crystallise. 1 more of this film's cells was dropped for beginning to crystallise. r²SCAN relaxed the cells to zero pressure, though a cube keeps a shear stress of about 1 GPa, and aged them: it put a vacancy (neutral, and +2) or a proton at each O, or a hydride beside each metal atom, relaxed, undid that and relaxed again, and kept any form that was over 0.04 eV lower with no O–O or metal–metal bond. A wider search can still find lower ones. A sputtered or ALD film isn't made so, and its structure may differ.", "known_errors": "At 30 sites of ten such defects in three compositions, r²SCAN's search was repeated with up to twice the starts and other random shakes. Of their 55 forms, 51 kept their energy within 0.05 eV. The other four differed by 0.3 to 0.5 eV (20 to 35% of r²SCAN's mean gap), two each way, so a search can miss a lower form. The two that fell were among the five traps beside F or Cl, so the level (+1/−1) may well be too high, there by 0.15 eV. In cells four times as large, relaxed again in r²SCAN at the lower cutoff and with no new search, 55 formation energies moved by 0.13 eV, and 39 levels by 0.12 (root mean squares; both about 9% of that gap). Those of charged added O, of two holes and of two trapped electrons moved by up to 0.5. At the same structures, 16 r²SCAN levels differed in VASP by 0.04 eV, and 47 formation energies by 0.08 (root mean squares; 3 and 6% of that gap). From each method's conduction edge, 27 two-electron levels of added O, and of N, F or Cl in an O's place, lay on average 0.60 eV higher in r²SCAN than in the RPA with G₀W₀'s edge, and 0.42 higher in HSE06 (20 and 14% of G₀W₀'s gap). DD-PBE0's and HISS's differed from the RPA's by 2 and 4% of it (root mean squares).", "lab_check": "No energy or level of this defect in an amorphous film was compared with a measurement, so those and their trends with composition are unchecked. In crystals, the enthalpies of making ZnF₂ and GaF₃ from their metals' oxides and F₂, with O₂ given off, were compared with measured ones, at 298 K and with r²SCAN's harmonic modes. HSE06's were 2.5% off (0.05 eV for each F; a root mean square), within our bar of 0.2 eV, r²SCAN's and DD-PBE0's 3%, and HISS's 6%. In crystalline In₂O₃ and ZnO, r²SCAN's search found no form that traps further electrons. That agrees with measured films of In₂O₃ and (Mg,Zn)O, in which F is a shallow donor, though most of their F gives no carrier. HSE06's gap of amorphous InGaZnO₄ is 21% under measured ones, and DD-PBE0's and HISS's are 8 to 9% over.", "cell": {"atoms": "In60 Ga6 Zn6 O105", "side_Å": 13.35, "film's_density_g/cm³": 6.57}, "site": "cell 5, site 167 (In3Zn), an O that was chosen at random, apart from its cell's others", "that_O_in_the_perfect_film": {"its_metals_(and_how_many_O_each_has)": "Zn at 2.03 Å (4 O), In at 2.13 Å (5 O), In at 2.16 Å (5 O), In at 2.37 Å (5 O)", "Bader_charge_e": -1.27, "electron's_potential_energy_over_the_mean_at_O_eV": -0.37, "atoms_within_3.5_Å_of_it_xyz": "O 0.00 0.00 0.00; Zn 1.71 -0.11 1.08; In -0.01 -1.13 -1.81; In -1.24 1.76 -0.07; In -1.20 -1.53 1.35; O -0.59 -2.63 -0.32; O -2.78 0.72 -1.11; O 1.15 0.71 2.81; O 2.49 -1.90 0.61; O -1.43 2.11 1.94; O 0.51 3.13 -0.59; O -2.92 -0.56 1.34; O 0.37 -2.13 2.58; O 3.15 1.14 0.82; O 1.93 -1.55 -2.43"}, "cell's_gap_eV": {"r²SCAN": 0.99, "HSE06": 2.01, "DD-PBE0": 2.7, "HISS": 2.91, "HSE06, relaxed": 2.12}, "calculated_static_permittivity_in_the_correction": 14.6, "charges": [{"charge": "+1", "starting_structures": "26", "it_is": "a fluoride ion", "its_anions": [{"atom": "F", "its_metals_(and_how_many_O_each_has)": "Zn at 2.00 Å (4 O), In at 2.21 Å (5 O), In at 2.45 Å (5 O)", "Bader_charge_e": -0.81}], "from_the_chosen_site_Å": 0.71, "film's_change": {"furthest_move": "O by 1.52 Å", "move_over_0.5_Å": "8 O, 2 In and 2 Zn", "bonds_broken": "4 In–O and 1 Zn–O", "bonds_made": "6 In–O"}, "atoms_within_3.5_Å_xyz": "F 0.00 0.00 0.00; Zn 1.59 -0.49 1.11; In -1.53 1.52 -0.49; In -1.61 -1.62 0.89; O -1.70 0.25 -2.11; O -0.89 -2.55 -0.91; O -2.84 -0.11 0.31; O 0.14 -2.17 1.90; O 0.97 0.54 2.72; In -0.43 -1.25 -2.68; O 2.80 0.93 0.53; O 2.30 -2.08 0.08; O -1.69 2.18 1.52; O 0.14 2.99 -1.02; Zn 1.93 2.53 -0.21", "its_own_atoms'_wavenumbers_cm⁻¹": [419, 208, 166], "formation_energy_eV": {"r²SCAN": -1.62, "HSE06": -1.48, "DD-PBE0": -1.18, "HISS": -1.13, "HSE06, relaxed": -1.46}, "of_which_the_images'_correction_in_r²SCAN_eV": 0.06, "to_add_for_a_free_energy_eV": {"against": "1 bar of F₂ and 0.2 bar of O₂"}}, {"charge": "−1", "starting_structures": "37, of which 25 shared their charge with a band, or had no bond to hold it", "it_is": "a fluoride ion, with two electrons trapped near it", "its_anions": [{"atom": "F", "its_metals_(and_how_many_O_each_has)": "Zn at 1.99 Å (3 O), In at 2.22 Å (5 O), In at 2.40 Å (4 O)", "Bader_charge_e": -0.82}], "trapped_electrons": {"of_the_highest_filled_level": "In with 3 O has 26% (and gains 0.74 e), In with 4 O has 9% (and gains 0.26 e)", "closest_of_those_metals": "In–In at 2.89 Å, against 3.60 in the perfect film"}, "from_the_chosen_site_Å": 0.85, "film's_change": {"furthest_move": "In by 1.24 Å", "move_over_0.5_Å": "2 In", "bonds_broken": "2 In–O", "bonds_made": "2 In–O"}, "atoms_within_3.5_Å_xyz": "F 0.00 0.00 0.00; Zn 1.90 -0.05 0.60; In -1.29 -1.56 0.89; In -1.17 1.82 -1.04; O -1.38 2.13 1.00; O -0.64 -2.64 -0.75; O 1.38 0.89 2.29; O 0.49 -2.02 1.91; In 0.30 0.19 -2.93; O -2.98 -0.60 0.44; O 2.53 -1.76 -0.18; O 3.14 1.28 -0.01; In 0.29 -0.42 3.41; In 0.22 2.65 2.27", "its_own_atoms'_wavenumbers_cm⁻¹": [344, 284, 187], "trapped_electrons'_Kohn–Sham_level_from_the_conduction_edge_eV": {"r²SCAN": -0.13, "HSE06": -0.62, "DD-PBE0": -1.27, "HISS": -1.08, "HSE06, relaxed": -0.76}, "formation_energy_eV": {"r²SCAN": 0.18, "HSE06": 0.02, "DD-PBE0": -0.27, "HISS": -0.19, "HSE06, relaxed": -0.01}, "of_which_the_images'_correction_in_r²SCAN_eV": 0.07, "to_add_for_a_free_energy_eV": {"against": "1 bar of F₂ and 0.2 bar of O₂", "100 °C": -0.06}}], "between_the_charges'_forms_in_r²SCAN_Å": {"+1 and −1": 0.6}, "levels_from_the_conduction_edge_eV": {"(+1/−1)": {"r²SCAN": 0.9, "HSE06": 0.75, "DD-PBE0": 0.46, "HISS": 0.47, "HSE06, relaxed": 0.72}}, "stablest_of_these_charges_at_the_conduction_edge,_before_any_hop": {"r²SCAN": "+1", "HSE06": "+1", "DD-PBE0": "+1", "HISS": "+1", "HSE06, relaxed": "+1"}, "those_methods_agree_on_it": true, "formation_energy_of_this_site's_bare_vacancy,_before_any_settling_elsewhere,_by_charge_eV": {"+2": {"r²SCAN": 2.46, "HSE06": 2.41, "DD-PBE0": 3.03, "HISS": 3.33, "HSE06, relaxed": 2.47}, "0": {"r²SCAN": 3.16, "HSE06": 2.93, "DD-PBE0": 2.94, "HISS": 3.34, "HSE06, relaxed": 2.93}}, "energy_of_filling_it_from_½F₂,_with_electrons_at_the_conduction_edge_eV": {"from charge 0 to +1": {"r²SCAN": -4.78, "HSE06": -4.41, "DD-PBE0": -4.12, "HISS": -4.47, "HSE06, relaxed": -4.39}, "from charge +2 to +1": {"r²SCAN": -4.08, "HSE06": -3.89, "DD-PBE0": -4.21, "HISS": -4.46, "HSE06, relaxed": -3.93}}, "if_it_parts_into_that_vacancy_and_a_distant_ion": {"added_ions_compared_in_this_cell": 2, "formation_energy_of_the_lowest_at_−1_eV": {"r²SCAN": -3.19, "HSE06": -3.12, "DD-PBE0": -3.45, "HISS": -3.86, "HSE06, relaxed": -3.17}, "its_sum_with_the_neutral_vacancy's_eV": {"r²SCAN": -0.03, "HSE06": -0.2, "DD-PBE0": -0.5, "HISS": -0.52, "HSE06, relaxed": -0.25}, "that_sum_over_the_searched_form_at_−1_eV": {"r²SCAN": -0.21, "HSE06": -0.22, "DD-PBE0": -0.23, "HISS": -0.33, "HSE06, relaxed": -0.23}, "level_(+1/−1)_with_that_sum,_from_the_conduction_edge_eV": {"r²SCAN": 0.8, "HSE06": 0.64, "DD-PBE0": 0.34, "HISS": 0.31, "HSE06, relaxed": 0.61}}, "notes": ["At charge +1, this is the form into which it settled while its hops were searched, 0.12 eV under the first search's lowest in r²SCAN. ", "At charge +1, the film doesn't go back once the defect is undone, but in r²SCAN stays 0.21 eV over where it began.", "At charge −1, in r²SCAN, the highest filled level lies over the conduction edge or within 0.3 eV of it, so in a larger cell the band may take its electrons.", "In r²SCAN, HSE06, DD-PBE0, HISS and relaxed HSE06 it's a shallow donor here, unless the ion can leave its site behind, and this form at −1 is at most metastable."], "note_on_the_runs": "A run of rough relaxations has up to four, with the time of all and the steps of the longest.", "run_times": ["rough r²SCAN relaxations of a search, in our DFT code, 28 runs (177 atoms): 129 to 1,912 s each on 4 vCPUs (AMD EPYC, AMD EPYC 9755, Intel Xeon).", "relaxations with a learned potential, and not DFT (177 atoms): 9 s on one shared H100.", "r²SCAN relaxation and single point, in our DFT code, 6 runs (177 atoms): 292 to 575 s each on 8 vCPUs (AMD EPYC 9755).", "single points in HSE06, DD-PBE0, HISS, with the search for lower states, in our DFT code, 3 runs (177 atoms): 41 to 53 s each on one H100.", "HSE06 relaxation and single point, in our DFT code, 3 runs (177 atoms): 24 to 37 s each on one H100.", "r²SCAN force constants by finite differences, in our DFT code, 4 runs (177 atoms): 304 to 416 s each on 8 vCPUs (AMD EPYC 9755, Intel Xeon).", "the molecule F₂ in each method, with its modes, in our DFT code (2 atoms): 194 s on 8 vCPUs (AMD EPYC 9755).", "the molecule O₂ in each method, in our DFT code (2 atoms): 82 s on one H200.", "rough r²SCAN relaxations of a search, in our DFT code (177 atoms): 34 s on 8 vCPUs (AMD EPYC).", "r²SCAN relaxation and single point, in our DFT code (177 atoms): 12 s on one H200.", "single points in HSE06, DD-PBE0, HISS, with the search for lower states, in our DFT code (177 atoms): 42 s on one H200.", "HSE06 relaxation and single point, in our DFT code (177 atoms): 22 s on one H200.", "single points in r²SCAN, HSE06, DD-PBE0, HISS, with the search for lower states, in our DFT code (177 atoms): 136 s on one H200.", "single points in HSE06, with the search for lower states, in our DFT code (177 atoms): 42 s on one H200."]}